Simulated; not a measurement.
{"material": "amorphous SiO₂/largely crystalline HfO₂ with an oxide layer of 50% Ca and 50% Y", "family": "dipole layers between amorphous silica and largely crystalline hafnia", "design": {"dopant": "Ca", "codopant": "Y", "share": 50}, "added_cations_1e14_per_cm2": {"Ca": 3.63, "Y": 3.63}, "method": "Learned potentials made this structure. NEP89 quenched the two films, and PET-MAD relaxed them, and then, with every mass set to 25 u, melted the middle of the stack at 5000 K, held it at 3200 K for 4.5 ps, cooled it to 1400 K in 9 ps and then to 100 K, and relaxed it. r²SCAN at 500 eV (PAW, Γ point, dipole correction) then relaxed it for up to 12 steps, towards 0.12 eV/Å. Atoms tagged 0 stayed where the potentials put them, and those tagged 2 moved as one body. The undoped stacks' and crystalline oxides' values were calculated beforehand in the DFT code, with the same PAW files. A threshold shift is the vacuum step of a blank, which is the same stack with a layer of HfO₂, less this stack's.", "check_against_measurements": "This method missed its check: for six elements, differences between mean shifts were 0.32 V off, where 0.25 was allowed and predicting no change gives 0.44. That supports a large change's direction, and not its size. The other quantities are unchecked. No measured shift was compared for Ca. Measured with Y alone, in other stacks: −0.14 V for 0.1 nm of its oxide, and −0.22 V for 0.7 nm (Zheng et al., IEEE Transactions on Electron Devices, 2022).", "limits": "There is no silicon channel, gate metal or fixed charge, and the layer was put at the interface by hand. The potentials have no explicit long-range electrostatics. PET-MAD's energies favour large dipoles more than r²SCAN's do, so it probably exaggerates differences between layers. The slab's free faces can set its gap. The melt's height is fixed by an assumed volume for each oxide, which the added thickness mostly repeats.", "note": "This is one small glass. Its step scatters from glass to glass by 0.6 to 1.2 V, depending on the layer, so only the mean of many is a prediction. A state's shares are as the DFT code divides it among the atoms, and another division would give other shares.", "zero_of_the_shifts": "The blank only adds HfO₂ to HfO₂, which should shift nothing, yet its vacuum step lies 0.26 ± 0.05 V from that of the stack with no layer, for an unknown cause. So the zero of these shifts is unsure by about that much, and those from the blank were mostly more negative than the measured ones.", "threshold_shift_of_all_cells_V": {"mean": -0.735, "standard_error": 0.08, "cells": 128, "mean_from_the_stack_with_no_layer": -0.47}, "r2SCAN": {"vacuum_step_hafnia_less_silica_eV": 1.782, "slab_gap_eV": 2.132, "highest_filled_state_shares": {"O": 0.93, "Si": 0.0, "Hf": 0.07, "Ca": 0.0, "Y": 0.0}, "lowest_empty_state_shares": {"O": 0.73, "Si": 0.24, "Hf": 0.0, "Ca": 0.04, "Y": 0.0}, "threshold_shift_V": -3.404, "largest_force_left_eV_per_angstrom": 0.169, "dopants": {"Ca": {"effective_coordination_number": 4.41, "oxygen_bond_angstrom": 2.306, "share_of_its_oxygens_on_Si": 0.5, "share_of_its_oxygens_on_Hf": 0.5}, "Y": {"effective_coordination_number": 4.67, "oxygen_bond_angstrom": 2.216, "share_of_its_oxygens_on_Si": 0.56, "share_of_its_oxygens_on_Hf": 0.56}}, "Si_O_Si_bridges": 41, "oxygens_on_one_Si": 14, "O_O_bonds": 0}, "structure_from_the_learned_potentials": {"cell_angstrom": [10.5, 10.5, 29.0], "elements": "O Si O Si O O O Si Si Si Si O O O O O O O Si O O O O O O O O Si Si O O O Si Si Si Si O O O O O Si O Si Si O O Si O O O Si Si Si O O Si O O O O O O O O O O Si Si O O Si O O O O Hf O Hf O Hf O O O O O O O Hf O O O O Hf O Hf Hf Hf Hf Hf O O O O O O O O Hf Hf O O O O O O O O Hf Hf O O Hf O Hf O O Hf O Hf O Hf O O Hf O Hf O Hf Hf O Hf O O Ca O Y Ca Y O Ca Ca O O O O Y O O Y O O", "tags": "111000110111011110001100110111010010110011110001111000000001000001000001122112111111121221121221221122221211112111222112122222222112112122121122111111111111111111", "positions_angstrom": [[6.475, 9.1, 16.764], [1.94, 3.045, 11.12], [6.715, 2.32, 10.283], [8.991, 2.382, 6.442], [5.299, 9.043, 7.341], [9.316, 6.219, 5.356], [1.398, 4.709, 15.564], [9.613, 1.525, 11.327], [4.609, 7.704, 7.924], [2.347, 7.781, 12.83], [6.923, 2.656, 11.936], [1.804, 10.045, 10.163], [9.418, 9.768, 7.704], [6.673, 3.81, 16.516], [7.105, 5.544, 9.95], [2.955, 6.875, 11.568], [4.095, 5.279, 9.769], [3.86, 3.095, 8.23], [1.38, 1.75, 6.801], [6.755, 5.609, 5.349], [5.001, 4.556, 18.48], [4.554, 7.767, 9.545], [10.026, 8.776, 5.355], [5.055, 3.831, 6.09], [6.853, 4.236, 12.171], [9.005, 1.262, 9.813], [8.08, 2.36, 7.796], [4.294, 6.621, 10.691], [7.189, 9.785, 15.463], [0.99, 8.54, 12.242], [10.437, 7.407, 7.554], [8.478, 2.156, 12.232], [5.292, 5.45, 6.022], [2.692, 6.386, 6.373], [2.599, 0.759, 9.489], [8.342, 5.941, 8.982], [5.509, 6.452, 11.726], [9.694, 5.466, 9.662], [0.071, 2.704, 6.715], [8.96, 0.892, 5.738], [1.909, 3.965, 9.729], [1.256, 3.984, 16.984], [2.424, 3.743, 12.4], [0.57, 9.488, 11.036], [9.948, 10.167, 6.206], [8.339, 5.241, 7.541], [8.464, 3.611, 5.523], [7.535, 1.53, 9.13], [10.224, 0.132, 11.798], [3.508, 8.749, 13.323], [5.927, 1.908, 12.905], [4.161, 2.634, 6.708], [5.199, 0.071, 7.856], [8.218, 5.172, 5.922], [0.951, 0.298, 6.203], [2.693, 2.35, 6.036], [10.4, 7.28, 5.923], [2.547, 5.174, 7.466], [3.906, 0.121, 8.835], [10.188, 8.67, 9.997], [8.208, 7.57, 8.823], [5.4, 6.366, 7.389], [3.919, 6.022, 5.339], [6.625, 0.3, 8.564], [1.715, 1.569, 8.365], [2.898, 1.753, 10.739], [4.995, 1.237, 6.73], [9.597, 8.398, 8.554], [3.162, 4.442, 8.794], [3.12, 7.67, 7.267], [1.366, 6.71, 5.522], [7.003, 5.748, 11.586], [4.345, 7.877, 17.941], [1.886, 9.647, 23.657], [1.887, 6.15, 23.661], [8.381, 8.362, 18.838], [6.568, 3.173, 18.519], [1.884, 2.647, 23.657], [5.065, 5.253, 16.606], [10.417, 6.008, 20.062], [9.638, 1.536, 16.228], [2.81, 6.057, 20.106], [7.977, 4.899, 18.589], [5.804, 6.636, 19.966], [2.877, 0.625, 17.787], [4.291, 4.4, 21.647], [9.109, 3.378, 15.768], [9.541, 4.405, 21.646], [3.037, 7.898, 23.233], [5.771, 9.718, 19.788], [9.547, 6.485, 15.686], [9.544, 7.897, 21.648], [2.86, 9.922, 19.904], [3.033, 0.898, 23.23], [6.812, 0.9, 21.844], [3.428, 4.247, 19.666], [0.451, 9.648, 22.128], [5.702, 6.149, 22.132], [3.192, 7.908, 19.57], [10.161, 7.898, 19.504], [9.538, 0.904, 21.645], [1.566, 4.4, 21.843], [9.577, 9.652, 23.596], [9.575, 2.652, 23.597], [0.189, 9.77, 20.083], [9.579, 6.149, 23.603], [0.338, 0.687, 14.982], [2.886, 2.268, 19.708], [2.116, 0.582, 15.915], [9.573, 4.13, 19.564], [6.816, 4.401, 21.841], [6.67, 6.417, 16.827], [5.536, 1.587, 17.691], [2.508, 4.499, 17.852], [4.287, 0.899, 21.647], [7.138, 6.149, 23.66], [4.328, 9.65, 23.605], [1.387, 7.833, 18.494], [8.484, 5.067, 16.614], [8.283, 0.9, 23.229], [8.277, 2.473, 19.247], [4.328, 6.147, 23.6], [8.287, 7.898, 23.231], [1.571, 7.899, 21.841], [3.034, 4.397, 23.231], [7.135, 2.651, 23.658], [6.818, 7.898, 21.843], [5.698, 2.65, 22.131], [7.137, 9.648, 23.658], [1.344, 0.881, 19.201], [10.181, 0.605, 17.954], [5.699, 9.648, 22.132], [0.372, 2.614, 19.99], [10.384, 4.58, 17.713], [0.448, 2.65, 22.128], [7.754, 0.791, 15.861], [8.285, 4.4, 23.231], [1.562, 0.899, 21.841], [4.397, 0.807, 19.333], [0.45, 6.15, 22.131], [5.456, 2.534, 20.079], [6.389, 7.869, 18.584], [4.293, 7.905, 21.65], [4.325, 2.649, 23.6], [8.467, 0.269, 19.612], [3.874, 6.491, 15.51], [5.652, 2.006, 15.406], [1.435, 7.021, 16.311], [9.469, 7.452, 13.811], [1.134, 2.378, 16.88], [10.265, 3.617, 9.009], [4.408, 0.254, 12.935], [8.293, 8.965, 14.643], [5.819, 10.11, 14.591], [8.125, 6.544, 12.383], [1.577, 6.825, 13.871], [2.908, 4.917, 14.141], [2.338, 9.127, 15.887], [0.351, 2.567, 11.068], [4.415, 8.594, 15.713], [4.507, 3.909, 15.197], [3.603, 1.169, 14.813]]}, "structure_after_r2SCAN": {"cell_angstrom": [10.5, 10.5, 29.0], "elements": "O Si O Si O O O Si Si Si Si O O O O O O O Si O O O O O O O O Si Si O O O Si Si Si Si O O O O O Si O Si Si O O Si O O O Si Si Si O O Si O O O O O O O O O O Si Si O O Si O O O O Hf O Hf O Hf O O O O O O O Hf O O O O Hf O Hf Hf Hf Hf Hf O O O O O O O O Hf Hf O O O O O O O O Hf Hf O O Hf O Hf O O Hf O Hf O Hf O O Hf O Hf O Hf Hf O Hf O O Ca O Y Ca Y O Ca Ca O O O O Y O O Y O O", "tags": "111000110111011110001100110111010010110011110001111000000001000001000001122112111111121221121221221122221211112111222112122222222112112122121122111111111111111111", "positions_angstrom": [[6.737, 8.714, 16.656], [1.963, 3.047, 11.114], [6.716, 2.299, 10.258], [8.991, 2.382, 6.442], [5.299, 9.043, 7.341], [9.316, 6.219, 5.356], [1.791, 4.638, 15.527], [9.638, 1.514, 11.337], [4.609, 7.704, 7.924], [2.387, 7.641, 12.739], [6.898, 2.589, 11.916], [1.8, 10.021, 10.149], [9.418, 9.768, 7.704], [6.918, 3.479, 16.368], [7.107, 5.471, 9.907], [2.894, 6.814, 11.379], [4.159, 5.264, 9.698], [3.86, 3.095, 8.23], [1.38, 1.75, 6.801], [6.755, 5.609, 5.349], [5.336, 3.974, 18.41], [4.594, 7.768, 9.531], [10.026, 8.776, 5.355], [5.055, 3.831, 6.09], [6.708, 4.163, 12.139], [9.033, 1.27, 9.802], [8.08, 2.36, 7.796], [4.297, 6.596, 10.642], [7.398, 9.495, 15.376], [1.023, 8.459, 12.215], [10.437, 7.407, 7.554], [8.484, 2.181, 12.189], [5.292, 5.45, 6.022], [2.692, 6.386, 6.373], [2.592, 0.742, 9.495], [8.342, 5.941, 8.982], [5.503, 6.415, 11.679], [9.717, 5.489, 9.628], [0.071, 2.704, 6.715], [8.96, 0.892, 5.738], [1.906, 3.973, 9.715], [1.588, 3.713, 16.814], [2.511, 3.768, 12.344], [0.585, 9.454, 11.057], [9.948, 10.167, 6.206], [8.339, 5.241, 7.541], [8.464, 3.611, 5.523], [7.553, 1.518, 9.132], [10.246, 0.118, 11.79], [3.607, 8.543, 13.172], [5.944, 1.754, 12.844], [4.161, 2.634, 6.708], [5.199, 0.071, 7.856], [8.218, 5.172, 5.922], [0.951, 0.298, 6.203], [2.693, 2.35, 6.036], [10.4, 7.28, 5.923], [2.547, 5.174, 7.466], [3.906, 0.121, 8.835], [10.183, 8.677, 9.992], [8.208, 7.57, 8.823], [5.4, 6.366, 7.389], [3.919, 6.022, 5.339], [6.625, 0.3, 8.564], [1.715, 1.569, 8.365], [2.898, 1.757, 10.705], [4.995, 1.237, 6.73], [9.597, 8.398, 8.554], [3.162, 4.442, 8.794], [3.12, 7.67, 7.267], [1.366, 6.71, 5.522], [6.968, 5.656, 11.547], [4.738, 7.134, 17.71], [2.329, 9.051, 23.494], [2.33, 5.553, 23.498], [8.863, 7.814, 18.63], [6.971, 2.643, 18.293], [2.327, 2.051, 23.495], [5.371, 4.978, 16.618], [10.864, 5.404, 19.901], [9.856, 1.277, 16.234], [3.184, 5.528, 20.082], [8.322, 4.3, 18.576], [6.124, 6.172, 19.766], [3.273, 0.214, 17.669], [4.734, 3.804, 21.485], [9.364, 3.066, 15.519], [9.983, 3.809, 21.484], [3.479, 7.302, 23.07], [6.194, 9.148, 19.589], [9.728, 6.132, 15.538], [9.987, 7.301, 21.485], [3.358, 9.316, 19.708], [3.476, 0.302, 23.067], [7.254, 0.304, 21.681], [3.738, 3.724, 19.561], [0.893, 9.051, 21.965], [6.144, 5.553, 21.969], [3.723, 7.291, 19.463], [10.61, 7.313, 19.383], [9.98, 0.308, 21.482], [2.009, 3.804, 21.68], [10.02, 9.055, 23.433], [10.018, 2.056, 23.435], [0.613, 9.198, 19.916], [10.022, 5.553, 23.44], [0.432, 0.31, 14.924], [3.373, 1.715, 19.684], [2.188, 0.194, 15.915], [10.02, 3.598, 19.371], [7.258, 3.805, 21.679], [7.1, 5.983, 16.833], [5.831, 1.124, 17.497], [2.788, 4.03, 17.824], [4.73, 0.303, 21.485], [7.581, 5.553, 23.498], [4.771, 9.054, 23.442], [1.83, 7.263, 18.403], [8.785, 4.658, 16.52], [8.725, 0.304, 23.066], [8.87, 1.824, 18.368], [4.771, 5.551, 23.438], [8.73, 7.302, 23.069], [2.014, 7.303, 21.679], [3.476, 3.801, 23.069], [7.577, 2.055, 23.496], [7.261, 7.302, 21.681], [6.14, 2.054, 21.968], [7.58, 9.052, 23.495], [1.852, 0.277, 19.154], [10.969, 0.074, 17.658], [6.142, 9.052, 21.97], [0.748, 2.031, 19.817], [10.684, 4.268, 17.529], [0.891, 2.054, 21.966], [8.023, 0.448, 15.797], [8.728, 3.804, 23.068], [2.005, 0.302, 21.678], [4.858, 0.279, 19.175], [0.893, 5.554, 21.969], [6.137, 1.838, 19.916], [6.835, 7.401, 18.43], [4.736, 7.309, 21.488], [4.767, 2.053, 23.437], [9.021, -0.22, 19.39], [4.485, 6.23, 15.195], [5.733, 1.689, 15.355], [1.462, 6.817, 16.189], [9.604, 7.147, 13.711], [1.387, 2.162, 16.523], [10.251, 3.599, 9.056], [4.545, -0.007, 12.945], [8.427, 8.65, 14.481], [6.003, 9.869, 14.551], [8.161, 6.379, 12.279], [1.694, 6.624, 13.756], [3.293, 4.767, 14.098], [2.517, 8.74, 15.797], [0.374, 2.563, 11.074], [4.619, 8.32, 15.669], [4.622, 3.606, 15.298], [3.698, 0.812, 14.779]]}, "run_times": ["melt and quench of 2 cells with the learned potential PET-MAD, 64 runs (162 atoms): 2,284 to 5,014 s each on 4 vCPUs (AMD EPYC, Intel Xeon).", "r²SCAN relaxation, 128 runs (162 atoms): 101 to 951 s each on 16 vCPUs (AMD EPYC, Intel Xeon).", "HSE06 single point, 4 runs (162 atoms): 421 to 576 s each on 16 vCPUs (AMD EPYC)."]}